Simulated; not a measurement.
{"formula": "Ba3MgSn2O9", "space_group": "P-3m1", "property": "plasma frequency and Fermi velocity", "method": {"name": "r²SCAN", "program": "The DFT code and BoltzTraP2 26.3.1", "known_error": "In our tests on 28 metals, its plasma frequencies missed the measured ones by 13% in the median and were mostly too high, most of all in the magnets Fe and FeSn, at 1.7 and 2.6 times the measured."}, "notes": ["BoltzTraP2 interpolated the bands from 306 irreducible k-points. The sums over the Fermi surface are at 300 K, without spin–orbit coupling. The plasma frequency is Drude's, unscreened. All electrons are taken to have one mean free path λ, which isn't calculated. Correlations that make electrons heavier are left out.", "These are the figures of the magnetic order that is given, and can change much with that order.", "The remaining notes are on the crystal's structure and ground state.", "r²SCAN can give a metal moments that are too large, or that the real one lacks, and can choose the wrong order."], "caution": "The crystal's structure or ground state is in some doubt; see the notes after the results.", "structure": {"cell": {"a": 5.816, "c": 7.243}, "sites": [["Ba", "1a", 0, 0, 0], ["Ba", "2d", "1/3", "2/3", 0.3402], ["Mg", "1b", 0, 0, 0.5], ["Sn", "2d", "1/3", "2/3", 0.835], ["O", "3e", 0.5, 0, 0], ["O", "6i", 0.168, 0.832, 0.669]], "relaxed_in": "r²SCAN", "starting_structure": "a calculated one from the Alexandria database"}, "values": {"plasma_frequency_eV": 1.69, "rms_fermi_velocity_1e5_m_per_s": 1.8, "resistivity_times_mean_free_path_1e-16_ohm_m2": 33.8, "lowest_plasma_frequency_eV": 0.98, "highest_plasma_frequency_eV": 1.95, "resistivity_times_mean_free_path_along_best_axis_1e-16_ohm_m2": 26.0, "resistivity_times_mean_free_path_along_worst_axis_1e-16_ohm_m2": 84.0, "spin_polarisation_of_current_percent": -100}, "ground_state": {"method": "r²SCAN", "program": "dft", "energy_above_hull_meV_per_atom": 110, "magnetic_order": "ferromagnetic", "kind_of_order_is_decided_in_this_method": false}, "notes_on_the_results": {"notes": ["The plasma frequency is 1.95 eV in the ab plane and 0.98 along c, with a root mean square of 1.69.", "The resistivity times λ is 26.0 × 10⁻¹⁶ Ω m² in the ab plane and 84.0 along c, with a harmonic mean of 33.8.", "The mean plasma frequency is 0.00 eV for the majority spin and 1.69 eV for the minority spin, which add in squares. In these sums the two spins have 0.00 and 0.47 states per eV and atom. With one relaxation time, the current's spin polarisation is 100%, in favour of the minority spin.", "The remaining notes are on the crystal's structure and ground state.", "The magnetic order is undecided, since the lowest states are too close to rank with confidence.", "The ground state's Fermi level lies about 0.4 eV below a gap of about 3.0 eV, with 2 holes between them for every 15 atoms. The crystal's carriers and moments are those of holes in its anions' p bands. A functional without exact exchange spreads such holes too far, and so can a hybrid on the same symmetric structure. A real crystal would probably trap them, on single anions or in bonds between two, and not be a magnetic metal."]}, "run_times": {"this_property": ["r²SCAN single point with band energies, 5 runs (15 atoms, 486 k-points, spin-polarised): from 18 s (bands at 55 k-points) to 37 s (bands at 320 k-points) on 16 vCPUs (AMD EPYC), summing to 2.5 min.", "BoltzTraP2, band interpolation and Boltzmann transport, 3 runs (15 atoms, 12 bands): from 4 s (55 irreducible k-points) to 5 s (306 irreducible k-points) on 4 vCPUs (AMD EPYC), summing to 13 s.", "Together these used 40 vCPU-minutes."]}}